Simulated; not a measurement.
{"step": "MoOBr* → MoBr* + O*", "covered_by": "O*, 12 in the cell, or 8.9 a nm²", "face": "Mo₃Si(110)", "about": "Part of a network of reactions for the thermal atomic layer deposition of Mo3Si on itself. The slab was cut from the crystal at rev-vdW-DF2's lattice (a = 4.891 Å), and is 6.7 Å thick, with its lowest 44% of atoms held and Si outermost. In rev-vdW-DF2 it had the lowest surface energy of 15 endings of 5 low-index faces that aren't polar, each in its smallest cell, at chemical potentials midway between those of the film's equilibria with its two neighbouring solids. In rev-vdW-DF2's tests of this slab with Cl, CO and an adatom, a finer k-mesh than the energies' moved an energy of adsorption by up to 0.008 eV (0.5%), a wider cell (where the site was the same) by 0.005 eV (0.3%), and more held layers by 0.05 eV (3.1%), where the percentages are of those energies' mean size.", "method": "Plane-wave PAW DFT in our DFT code. rev-vdW-DF2 made the structures and vibrations, from starts that learned potentials proposed, and r²SCAN+rVV10, optB88-vdW and RPBE are single points on those structures. optB88-vdW is close kin to rev-vdW-DF2, so their agreement shows little. RPBE has no dispersion, so it binds large fragments too weakly, to the slab and to each other. A star marks what is adsorbed. Energies are electronic, with no zero-point energy unless they say so. PET-MAD ran with D3 dispersion. The slab is Mo48Si24, with its lowest 32 atoms held, in a cell of 1.35 nm² by 22.5 Å, with a dipole correction. Its k-mesh is 2×2 shifted for structures and 3×3 shifted for energies, which are extrapolated from a Gaussian smearing of 0.2 eV. Each energy had a search for lower electronic states. rev-vdW-DF2's also tested for a magnet, and the other methods have spin only where it found one. In a bond or a structure the slab's atoms are marked (s) and the layer's (l), and z is from the slab's highest atom under the layer alone. Atoms count as bonded within 1.22 times the sum of their covalent radii plus 0.1 Å, and hollows of different stacking aren't told apart. Wavenumbers are with the slab held still, so by the reduced mass the stretch of a bond to one of its atoms is too low, by up to about half where that atom is much the lighter. The layer is held still too, so the stretch of a heavy atom's bond to one of its light atoms can be several times too low. The layer's copies are spectators, and whatever the equation names is added to them. Every structure has that same count, which stay whole on the slab but are arranged anew, and its energy is taken against the layer alone, as its own search arranged it, which needn't be the lowest way. What is added can squeeze the spectators into the rest of a small cell, which can cost more than on a wide face at this coverage. Only a metal atom that is added, bare or in a complex, may bond to spectators, and not if one of its ligands is their like. Any other bond to one counts as another species, and so as another step. Whether such a layer would form, or last at a process's temperature, isn't tested here. Each reactant and product is at its lowest found, in a cell of its own with the whole layer.", "the_layer_alone_in_rev-vdW-DF2": {"copies_by_their_bonds": {"O to 2 Mo and 1 Si": 12}}, "search": "The learned potential PET-MAD began 18 scans and 40 guesses with the bonds half made, tried tops in 64 further arrangements of the spectators, and refined the lowest. DFT tried 3 of its lowest paths, and a lower one may exist. Moves between sites, of the spectators too, are taken to be faster than the step.", "known_errors": ["Against 15 barriers of small molecules on Ru, Rh, Ir and NiAl, derived from measurements (three are those of functionals that match molecular beams, one of them RPBE), the mean absolute error was 0.41 eV (46% of the mean size) in rev-vdW-DF2, 0.50 (55%) in r²SCAN+rVV10, 0.35 (39%) in optB88-vdW and 0.16 (18%) in RPBE. On average rev-vdW-DF2 put the 7 from the gas 0.56 eV (77%) too low, the 5 splittings on the surface 0.29 eV (31%) too low and the 3 recombinations 0.28 eV (22%) too high. In rev-vdW-DF2, 29 differences between them of over 0.2 eV (0.87 on average) were 58% off, and 86% had the right sign. So rev-vdW-DF2 missed our pass mark (0.2 eV and 25%, with differences under 50% off and 85% right in sign). RPBE met it. Trends between faces are barely tested. No measured case had a halogen, a precursor or a large ligand, or was on Mo or a silicide.", "In all 26 whole reactions that were checked against tabulated enthalpies (of metal halides, carbonyls and RuO₄), all four methods put the way from the gaseous precursor to the film too far uphill, by a mean 1.6 to 1.9 eV a molecule (47% to 57% of the mean size). Their spread doesn't show this error, and how it's shared among the steps is unknown.", "That check is of clean faces. Among spectators only two values were checked, water's binding among O on Ru and CO's barrier to burning among O on Rh (with 0.44 of a layer, against the measured 0.5), and the mean absolute error was 0.18 eV (20% of the mean size) in rev-vdW-DF2, 0.33 (37%) in r²SCAN+rVV10, 0.18 (21%) in optB88-vdW and 0.27 (30%) in RPBE. These are too few for a pass.", "A lower arrangement may exist. A fragment that is no step's reactant has seldom had such a start.", "Of 161 random states and tops on covered faces, a search twice as long from another seed found one lower by over 0.1 eV for 29 (18%), by 1.12 eV at most, and only a higher one for 25. It found one for 1 of the 2 that had none.", "In 14 random cases with no spin in the narrower cells, VASP's r²SCAN+rVV10 gave the saddles' heights over their two ends within 0.008 eV of this program's on average (1.0% of their mean size), and 0.04 eV at worst."], "outcome": "The top is a saddle that was converged on DFT's forces, with a negative curvature along its mode. DFT relaxations from its two sides gave the structures before and after it. Those could stop at 0.05 eV/Å, so either may be a shelf and no true minimum.", "top_above_the_reactants_eV": {"covered": {"rev-vdW-DF2": 0.74, "r²SCAN+rVV10": 0.7, "optB88-vdW": 0.78, "RPBE": 0.7, "range": "0.08 eV, 11% of their mean size (0.08 eV without RPBE)"}, "clean": {"rev-vdW-DF2": 0.88, "r²SCAN+rVV10": 0.99, "optB88-vdW": 0.86, "RPBE": 0.89}}, "top_above_the_products_eV": {"covered": {"rev-vdW-DF2": 0.83, "r²SCAN+rVV10": 0.62, "optB88-vdW": 1.05, "RPBE": 0.87, "range": "0.43 eV, 51% of their mean size (0.43 eV without RPBE)"}, "clean": {"rev-vdW-DF2": 0.57, "r²SCAN+rVV10": 0.58, "optB88-vdW": 0.55, "RPBE": 0.6}}, "reaction_energy_eV": {"covered": {"rev-vdW-DF2": -0.09, "r²SCAN+rVV10": 0.08, "optB88-vdW": -0.26, "RPBE": -0.18, "range": "0.34 eV, 223% of their mean size (0.34 eV without RPBE)", "signs": "differ"}, "clean": {"rev-vdW-DF2": 0.31, "r²SCAN+rVV10": 0.42, "optB88-vdW": 0.31, "RPBE": 0.29}}, "rise_of_the_top_from_the_clean_face_eV": {"rev-vdW-DF2": 0.18, "r²SCAN+rVV10": -0.06, "optB88-vdW": 0.19, "RPBE": 0.3, "range": "0.36 eV, 197% of their mean size (0.25 eV without RPBE)", "signs": "differ"}, "rates": {"about": "By transition-state theory, at kT/h over the highest in free energy of the top and the two sides, with no tunnelling, diffusion or count of equivalent paths. Where two fragments meet, a constant is per site, and is to be multiplied by both coverages. The adsorbate's atoms vibrate harmonically on a rigid slab, with imaginary modes and those under 50 cm⁻¹ raised to that, which understates the entropy of what is loosely bound. They leave out the layer's own vibrations and the entropy of its arrangements.", "°C": [200, 300, 400], "forward": {"rev-vdW-DF2_zero_point_change_to_the_top_eV": -0.03, "rev-vdW-DF2_prefactor_over_the_top_at_300_°C_per_s": "6.7e+12", "log10_rate_constant_per_s": {"rev-vdW-DF2": [5.2, 6.6, 7.5], "r²SCAN+rVV10": [5.6, 6.9, 7.8], "optB88-vdW": [4.7, 6.2, 7.2], "RPBE": [5.7, 7.0, 7.9], "range": [1.0, 0.8, 0.7], "range_without_RPBE": [0.9, 0.7, 0.6]}}, "backward": {"rev-vdW-DF2_zero_point_change_to_the_top_eV": -0.02, "rev-vdW-DF2_prefactor_over_the_top_at_300_°C_per_s": "8.3e+12", "log10_rate_constant_per_s": {"rev-vdW-DF2": [4.3, 5.8, 6.9], "r²SCAN+rVV10": [6.5, 7.7, 8.5], "optB88-vdW": [2.0, 3.9, 5.3], "RPBE": [3.8, 5.5, 6.6], "range": [4.5, 3.8, 3.2], "range_without_RPBE": [4.5, 3.8, 3.2]}}}, "in_rev-vdW-DF2": {"apart": {"MoOBr*": "Mo to 3 Mo and 3 Si; O to 1 Si", "MoBr*": "Mo to 3 Mo and 3 Si", "O*": "O to 2 Si"}, "along_the_path": {"before": {"eV_against_the_top_on_the_structures_mesh": -0.57, "parting_Mo1–O3_Å": 2.01, "bonded": "Mo to 3 Mo and 3 Si; O to 1 Mo and 1 Si"}, "top": {"eV_against_the_top_on_the_structures_mesh": 0.0, "parting_Mo1–O3_Å": 2.49, "bonded": "Mo to 3 Mo and 3 Si; O to 2 Mo and 1 Si"}, "after": {"eV_against_the_top_on_the_structures_mesh": -0.3, "parting_Mo1–O3_Å": 3.14, "bonded": "Mo to 3 Mo and 3 Si; O to 2 Mo and 1 Si"}}, "at_the_top": {"bonds_to_the_slab_Å": {"Mo1–Si(s)": [2.44, 2.5, 2.71], "Mo1–Mo(s)": [2.54, 2.82, 3.0], "O3–Si(s)": [1.66], "O3–Mo(s)": [2.19, 2.45]}, "own_bonds_Å": {"Mo1–Br2": 2.41, "Mo1–O3": 2.49}, "bader_charge_e": -1.15, "bader_charges_e": {"Mo1": 0.59, "Br2": -0.39, "O3": -1.36}, "work_function_eV": {"the_layer_alone": 5.59, "with_it": 5.72}, "wavenumbers_cm-1": "164i 24 29 111 154 194 287 378 660", "to_the_nearest_spectators_Å": ["O3–O(l) 2.86", "O3–O(l) 2.90", "Mo1–O(l) 3.62"], "structure_Å": "Mo1 0.00 0.00 0.90; Br2 0.66 0.03 3.21; O3 -2.40 -0.68 0.93; Mo(s) -0.74 1.37 -1.67; Mo(s) 1.24 -0.03 -1.64; Mo(s) -1.21 -1.61 -0.65; Si(s) 1.18 1.98 0.10; Si(s) -2.46 0.69 -0.01; Si(s) 1.25 -2.01 0.08; Mo(s) -4.15 -1.53 -0.56; O(l) -3.43 1.95 0.45; O(l) -5.28 -0.40 0.80; O(l) -1.49 -3.30 0.78"}}, "notes_on_the_results": {"doubts": ["MoOBr*, with the layer, moves an atom of the slab by about 0.82 Å, so it doesn't simply lie on the face as that was cut.", "MoBr*, with the layer, moves an atom of the slab by about 1.07 Å, so it doesn't simply lie on the face as that was cut.", "O*, with the layer, moves an atom of the slab by about 1.06 Å, so it doesn't simply lie on the face as that was cut."]}, "run_times": ["a search for a fragment's layers with the learned potential PET-MAD (104 atoms): 3,660 s on 16 vCPUs (AMD EPYC).", "anneals by molecular dynamics, and relaxations with a learned potential, and not DFT (84 atoms): 90 s on one shared H100.", "relaxations with a learned potential, and not DFT (84 atoms): 1 s on one shared H100.", "rev-vdW-DF2 relaxation of a slab in our DFT code, 5 runs (84 atoms): 78 to 107 s each on 16 vCPUs (AMD EPYC, Intel Xeon).", "rev-vdW-DF2 single point on a slab in our DFT code, with a search for lower electronic states, 3 runs (84 to 87 atoms): 54 to 610 s each on 16 vCPUs (AMD EPYC, Intel Xeon).", "a search for a fragment's poses with the learned potential PET-MAD (75 atoms): 436 s on 16 vCPUs (AMD EPYC).", "a search for a step's saddles with the learned potential PET-MAD, 2 runs (75 to 87 atoms): 564 to 1,119 s each on 16 vCPUs (AMD EPYC).", "a search for a fragment's poses among spectators with the learned potential PET-MAD (87 atoms): 259 s on 16 vCPUs (AMD EPYC).", "rev-vdW-DF2 search for a saddle and its ends in our DFT code, with the learned potential PET-MAD choosing the steps (87 atoms): 1,020 s on 16 vCPUs (Intel Xeon).", "r²SCAN+rVV10 single point on a slab in our DFT code, with a search for lower electronic states, 2 runs (84 to 87 atoms): 273 to 275 s each on 16 vCPUs (AMD EPYC).", "optB88-vdW single point on a slab in our DFT code, with a search for lower electronic states, 2 runs (84 to 87 atoms): 55 to 232 s each on 16 vCPUs (AMD EPYC, Intel Xeon).", "RPBE single point on a slab in our DFT code, with a search for lower electronic states, 2 runs (84 to 87 atoms): 38 to 82 s each on 16 vCPUs (AMD EPYC, Intel Xeon).", "rev-vdW-DF2 force constants of an adsorbate by finite differences in our DFT code (87 atoms): 901 s on 16 vCPUs (Intel Xeon)."]}